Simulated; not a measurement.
{"series": "A free film of a compound in the phase tetragonal (P4₂/nmc) with (100) faces, 8 layers of cations thick, at its crystal's own lattice, with 3 × (H2O taken up) on each face of the cell", "what_changes": "the compound", "about": "These values are gathered from the members' own records, and the series may have further members that aren't given here. A pair of members is compared in the methods that have both. The methods disagree on it if two put it in opposite orders, each by more than any stated margin, and it's otherwise too close to tell if one is within that margin. Signs are counted likewise. A percentage is null where the mean size is within the margin. Agreement between methods doesn't show that they're right.", "quantities": [{"quantity": "the mean surface energy of its two faces, against free H2O at 0 K, in J/m²", "methods_and_checks": ["Single points, in VASP unless another code is named, on r²SCAN+rVV10 structures that the learned potential PET-MAD searched, at 0 K with static nuclei. One-shot HSE06 is HSE06's energy and levels on r²SCAN+rVV10's orbitals, without self-consistency. r²SCAN+rVV10's adsorption energies of water, with no vibrations, against 10 heats measured on oxides' powders: 39% off on average (our mark is 25%), and 10 are too large in size; the changes between them are 59% off (mark 50%), and 26 of 33 go the right way. This missed our marks. r²SCAN+rVV10's adsorption energies of water and ammonia, with no vibrations, against 6 from thermal desorption off single faces of TiO2 and MgO: 24% off on average (our mark is 25%), and 5 are too large in size; the changes between them are 40% off (mark 50%), and 6 of 6 go the right way. This met our marks. r²SCAN+rVV10's surface energies with water, against 7 measured on powders: 62% off on average (our mark is 25%), and 0 are too large in size; the changes between them are 92% off (mark 50%), and 13 of 17 go the right way. This missed our marks. A search with twice the effort, from another seed, found a lower form, by over 0.02 J/m², in 3 of 34 films with an ending or moved ions that keep their phase. The largest gain was 0.09 J/m², or 8% of their mean surface energy. The records give the forms so found, but a film with no such start may have missed as much."], "members": [{"member": "HfO2", "note": "A film that we count as having left this phase is 0.14 J/m² lower in r²SCAN+rVV10. Any faces with which it leaves its phase are passed over, so its faces needn't be those that it has at other thicknesses. Some of its molecules are on no cation, and its levels depend on how those are turned, so they aren't compared.", "r²SCAN+rVV10": -0.168, "r²SCAN": -0.253, "PBEsol": -0.322, "LDA": -0.538, "one-shot HSE06": -0.187}, {"member": "ZrO2", "note": "A film that we count as having left this phase is 0.03 J/m² lower in r²SCAN+rVV10. Some of its molecules are on no cation, and its levels depend on how those are turned, so they aren't compared.", "r²SCAN+rVV10": -0.115, "r²SCAN": -0.19, "PBEsol": -0.261, "LDA": -0.464, "one-shot HSE06": -0.131}, {"member": "Hf0.5Zr0.5O2", "note": "A film that we count as having left this phase is 0.05 J/m² lower in r²SCAN+rVV10. The bare film that its change counts from is only metastable, 0.30 J/m² over one that has left the phase, in r²SCAN+rVV10. Some of its molecules are on no cation, and its levels depend on how those are turned, so they aren't compared.", "r²SCAN+rVV10": -0.162, "r²SCAN": -0.243, "PBEsol": -0.304, "LDA": -0.516, "one-shot HSE06": -0.182}], "agreement": {"margin": 0.02, "all methods": {"on_each_member's_sign": {"agree": 3, "disagree": 0}, "on_each_pair's_order": {"agree": 2, "disagree": 0, "too_close_to_tell": 1}}, "r²SCAN against r²SCAN+rVV10": {"on_each_member's_sign": {"agree": 3, "disagree": 0}, "on_each_pair's_order": {"agree": 2, "disagree": 0, "too_close_to_tell": 1}, "mean_difference": -0.0803, "mean_absolute_difference_as_percent_of_the_mean_size": 54.2, "mean_absolute_difference_in_changes_between_members_as_percent_of_their_mean_size": 18.9}, "PBEsol against r²SCAN+rVV10": {"on_each_member's_sign": {"agree": 3, "disagree": 0}, "on_each_pair's_order": {"agree": 2, "disagree": 0, "too_close_to_tell": 1}, "mean_difference": -0.147, "mean_absolute_difference_as_percent_of_the_mean_size": 99.3, "mean_absolute_difference_in_changes_between_members_as_percent_of_their_mean_size": 22.6}, "LDA against r²SCAN+rVV10": {"on_each_member's_sign": {"agree": 3, "disagree": 0}, "on_each_pair's_order": {"agree": 2, "disagree": 0, "too_close_to_tell": 1}, "mean_difference": -0.358, "mean_absolute_difference_as_percent_of_the_mean_size": 241.1, "mean_absolute_difference_in_changes_between_members_as_percent_of_their_mean_size": 39.6}, "one-shot HSE06 against r²SCAN+rVV10": {"on_each_member's_sign": {"agree": 3, "disagree": 0}, "on_each_pair's_order": {"agree": 2, "disagree": 0, "too_close_to_tell": 1}, "mean_difference": -0.0183, "mean_absolute_difference_as_percent_of_the_mean_size": 12.4, "mean_absolute_difference_in_changes_between_members_as_percent_of_their_mean_size": 7.5}}}, {"quantity": "the film's energy over the compound's usual crystal, against free H2O at 0 K, in meV per cation", "methods_and_checks": ["Single points, in VASP unless another code is named, on r²SCAN+rVV10 structures that the learned potential PET-MAD searched, at 0 K with static nuclei. One-shot HSE06 is HSE06's energy and levels on r²SCAN+rVV10's orbitals, without self-consistency. r²SCAN+rVV10's adsorption energies of water, with no vibrations, against 10 heats measured on oxides' powders: 39% off on average (our mark is 25%), and 10 are too large in size; the changes between them are 59% off (mark 50%), and 26 of 33 go the right way. This missed our marks. r²SCAN+rVV10's adsorption energies of water and ammonia, with no vibrations, against 6 from thermal desorption off single faces of TiO2 and MgO: 24% off on average (our mark is 25%), and 5 are too large in size; the changes between them are 40% off (mark 50%), and 6 of 6 go the right way. This met our marks. r²SCAN+rVV10's surface energies with water, against 7 measured on powders: 62% off on average (our mark is 25%), and 0 are too large in size; the changes between them are 92% off (mark 50%), and 13 of 17 go the right way. This missed our marks. A search with twice the effort, from another seed, found a lower form, by over 0.02 J/m², in 3 of 34 films with an ending or moved ions that keep their phase. The largest gain was 0.09 J/m², or 8% of their mean surface energy. The records give the forms so found, but a film with no such start may have missed as much."], "members": [{"member": "HfO2", "note": "A film that we count as having left this phase is 0.14 J/m² lower in r²SCAN+rVV10. Any faces with which it leaves its phase are passed over, so its faces needn't be those that it has at other thicknesses. Some of its molecules are on no cation, and its levels depend on how those are turned, so they aren't compared.", "r²SCAN+rVV10": 79.7, "r²SCAN": 75.0, "PBEsol": 42.4, "LDA": -39.8, "one-shot HSE06": 101.8}, {"member": "ZrO2", "note": "A film that we count as having left this phase is 0.03 J/m² lower in r²SCAN+rVV10. Some of its molecules are on no cation, and its levels depend on how those are turned, so they aren't compared.", "r²SCAN+rVV10": 27.4, "r²SCAN": 24.2, "PBEsol": 2.6, "LDA": -80.6, "one-shot HSE06": 58.5}, {"member": "Hf0.5Zr0.5O2", "note": "A film that we count as having left this phase is 0.05 J/m² lower in r²SCAN+rVV10. The bare film that its change counts from is only metastable, 0.30 J/m² over one that has left the phase, in r²SCAN+rVV10. Some of its molecules are on no cation, and its levels depend on how those are turned, so they aren't compared.", "r²SCAN+rVV10": 47.8, "r²SCAN": 43.3, "PBEsol": 18.7, "LDA": -64.7, "one-shot HSE06": 72.8}], "agreement": {"margin": 3.0, "all methods": {"on_each_member's_sign": {"agree": 0, "disagree": 3}, "on_each_pair's_order": {"agree": 3, "disagree": 0}}, "r²SCAN against r²SCAN+rVV10": {"on_each_member's_sign": {"agree": 3, "disagree": 0}, "on_each_pair's_order": {"agree": 3, "disagree": 0}, "mean_difference": -4.13, "mean_absolute_difference_as_percent_of_the_mean_size": 8.0, "mean_absolute_difference_in_changes_between_members_as_percent_of_their_mean_size": 2.9}, "PBEsol against r²SCAN+rVV10": {"on_each_member's_sign": {"agree": 2, "disagree": 0, "too_close_to_tell": 1}, "on_each_pair's_order": {"agree": 3, "disagree": 0}, "mean_difference": -30.4, "mean_absolute_difference_as_percent_of_the_mean_size": 58.9, "mean_absolute_difference_in_changes_between_members_as_percent_of_their_mean_size": 23.9}, "LDA against r²SCAN+rVV10": {"on_each_member's_sign": {"agree": 0, "disagree": 3}, "on_each_pair's_order": {"agree": 3, "disagree": 0}, "mean_difference": -113.0, "mean_absolute_difference_as_percent_of_the_mean_size": 219.5, "mean_absolute_difference_in_changes_between_members_as_percent_of_their_mean_size": 22.0}, "one-shot HSE06 against r²SCAN+rVV10": {"on_each_member's_sign": {"agree": 3, "disagree": 0}, "on_each_pair's_order": {"agree": 3, "disagree": 0}, "mean_difference": 26.1, "mean_absolute_difference_as_percent_of_the_mean_size": 50.5, "mean_absolute_difference_in_changes_between_members_as_percent_of_their_mean_size": 17.2}}}, {"quantity": "the mean surface stress, in N/m", "methods_and_checks": ["Single points, in VASP unless another code is named, on r²SCAN+rVV10 structures that the learned potential PET-MAD searched, at 0 K with static nuclei. One-shot HSE06 is HSE06's energy and levels on r²SCAN+rVV10's orbitals, without self-consistency. It hasn't been checked against measurements. A search with twice the effort, from another seed, found a lower form, by over 0.02 J/m², in 3 of 34 films with an ending or moved ions that keep their phase. The largest gain was 0.09 J/m², or 8% of their mean surface energy. The records give the forms so found, but a film with no such start may have missed as much."], "members": [{"member": "HfO2", "note": "A film that we count as having left this phase is 0.14 J/m² lower in r²SCAN+rVV10. Any faces with which it leaves its phase are passed over, so its faces needn't be those that it has at other thicknesses. Some of its molecules are on no cation, and its levels depend on how those are turned, so they aren't compared.", "r²SCAN+rVV10": 1.16}, {"member": "ZrO2", "note": "A film that we count as having left this phase is 0.03 J/m² lower in r²SCAN+rVV10. Some of its molecules are on no cation, and its levels depend on how those are turned, so they aren't compared.", "r²SCAN+rVV10": 1.28}, {"member": "Hf0.5Zr0.5O2", "note": "A film that we count as having left this phase is 0.05 J/m² lower in r²SCAN+rVV10. The bare film that its change counts from is only metastable, 0.30 J/m² over one that has left the phase, in r²SCAN+rVV10. Some of its molecules are on no cation, and its levels depend on how those are turned, so they aren't compared.", "r²SCAN+rVV10": 0.82}]}]}